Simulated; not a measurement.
{"fragment": "CF2CCHCCF", "formula": "C5HF3", "face": "θ-CuAl₂(101)", "about": "Part of a network of reactions for the thermal atomic layer deposition of CuAl2 on itself. The slab was cut from the crystal at rev-vdW-DF2's lattice (a = 6.044, c = 4.870 Å), and is 6.3 Å thick, with its lowest 42% of atoms held and Al and Cu outermost. In rev-vdW-DF2 its surface energy is 20% above that of the lowest face that was tried, (001), at chemical potentials midway between those of the film's equilibria with its two neighbouring solids. In rev-vdW-DF2's tests of this slab with Cl, CO and an adatom, a finer k-mesh than the energies' moved an energy of adsorption by up to 0.03 eV (2.5%), a wider cell (where the site was the same) by 0.01 eV (1.1%), and more held layers by 0.11 eV (10.4%), where the percentages are of those energies' mean size. By rev-vdW-DF2's static energies this ending would take up more Al even at the film's Al-poor limit, so a lone fragment here binds to a face that would probably be partly covered. The film is taken to be this form of the crystal, though it may grow in another, or be amorphous.", "method": "Plane-wave PAW DFT. rev-vdW-DF2 made the structures and vibrations, from starts that learned potentials proposed, and r²SCAN+rVV10, optB88-vdW and RPBE are single points on those structures. optB88-vdW is close kin to rev-vdW-DF2, so their agreement shows little, and RPBE has no dispersion, so it binds large fragments too weakly. A star marks what is adsorbed. Each fragment is alone in its cell on a clean face, where a film that grows is crowded and rough. Energies are electronic, with no zero-point energy unless they say so. The slab is Al48Cu24, with its lowest 30 atoms held, in a cell of 1.41 nm² by 22.5 Å, with a dipole correction. Its k-mesh is 2×2 shifted for structures and 3×3 shifted for energies, which are extrapolated from a Gaussian smearing of 0.2 eV. Each energy had a search for lower electronic states. rev-vdW-DF2's also tested for a magnet, and the other methods have spin only where it found one. Free molecules and solids were relaxed in rev-vdW-DF2 too, in cells and meshes of their own, and each method has one cutoff for them and the slab. Atoms count as bonded within 1.22 times the sum of their covalent radii plus 0.1 Å, and hollows of different stacking aren't told apart. Wavenumbers are with the slab held still, so by the reduced mass the stretch of a bond to one of its atoms is too low, by up to about half where that atom is much the lighter.", "search": "The learned potential PET-MAD relaxed 112 starts, which were made by docking it at random sites. It then tried 96 changes to the lowest. Another learned potential relaxed 144 more starts. DFT relaxed 5 of the proposed structures.", "known_errors": ["Against 9 binding energies of H, O and small molecules on Ru, Rh and Ir, derived from measurements, the mean absolute error was 0.33 eV (29% of the mean size) in rev-vdW-DF2, 0.49 (43%) in r²SCAN+rVV10, 0.33 (29%) in optB88-vdW and 0.29 (25%) in RPBE. In rev-vdW-DF2, all of them were too strong. RPBE's error is mostly that of NH₃ and two alkanes, which it binds too weakly or not at all. In rev-vdW-DF2, 7 differences between them of over 0.2 eV (0.61 on average) were 25% off, and 100% had the right sign. So rev-vdW-DF2 missed our pass mark (0.2 eV and 25%, with differences under 50% off and 85% right in sign). Trends between faces are barely tested. No measured case had a halogen, a precursor or a large ligand, or was on Mo or a compound.", "A random 75 early fragments were searched again, about three times as hard and from another seed. In rev-vdW-DF2 that found a state over 0.1 eV lower (3% of a mean formation energy) in 6 of them, by at most 0.8 eV. The larger ones among them had had about 50 to 65 starts on PET-MAD, where later ones have 112."], "first_starts_that_became_something_else_on_PET-MAD": {"CCCHCCF2* + F*": 24, "CFCCHCCF* + F*": 15, "CCCHCCF* + 2 F*": 13, "CCCHCC* + 3 F*": 1}, "adsorption_energy_eV": {"reaction": "CF2CCHCCF(g) → CF2CCHCCF*", "rev-vdW-DF2": -3.83, "r²SCAN+rVV10": -4.16, "optB88-vdW": -3.96, "RPBE": -2.51, "range": "1.65 eV, 46% of their mean size (0.33 eV without RPBE)", "signs": "agree"}, "formation_energy_eV": {"reaction": "3 HF(g) + 5 CH4(g) → CF2CCHCCF* + 11 H2(g)", "rev-vdW-DF2": 8.83, "r²SCAN+rVV10": 9.69, "optB88-vdW": 8.53, "RPBE": 10.73, "range": "2.20 eV, 23% of their mean size (1.16 eV without RPBE)", "signs": "agree"}, "desorption": {"about": "Whole, by detailed balance with an ideal gas, assuming that every collision sticks with no barrier, on 15 sites a nm². It may react sooner. The adsorbate's atoms vibrate harmonically on a rigid slab, with imaginary modes and those under 50 cm⁻¹ raised to that, which understates the entropy of what is loosely bound.", "°C": [200, 300, 400], "rev-vdW-DF2_zero_point_change_on_adsorbing_eV": 0.0, "free_energy_of_adsorption_at_10_Pa_eV": {"rev-vdW-DF2": [-2.27, -1.94, -1.62], "r²SCAN+rVV10": [-2.6, -2.28, -1.95], "optB88-vdW": [-2.4, -2.07, -1.75], "RPBE": [-0.95, -0.63, -0.3]}, "log10_rate_constant_per_s": {"rev-vdW-DF2": [-20.3, -13.3, -8.3], "r²SCAN+rVV10": [-23.9, -16.2, -10.8], "optB88-vdW": [-21.7, -14.4, -9.3], "RPBE": [-6.3, -1.7, 1.5], "range": [17.6, 14.5, 12.3], "range_without_RPBE": [3.6, 2.9, 2.5]}}, "in_rev-vdW-DF2": {"bonded": "C to 1 Al and 1 Cu (×2); C to 1 Al (×2)", "bonds_to_the_slab_Å": {"C2–Al(s)": [2.03], "C2–Cu(s)": [2.28], "C3–Al(s)": [2.05], "C3–Cu(s)": [2.12], "C6–Al(s)": [1.97], "C7–Al(s)": [2.14]}, "own_bonds_Å": {"F1–C2": 1.37, "C2–C3": 1.38, "C3–C4": 1.46, "C4–H5": 1.1, "C4–C6": 1.36, "C6–C7": 1.48, "C7–F8": 1.41, "C7–F9": 1.39}, "bader_charge_e": -2.79, "bader_charges_e": {"F1": -0.63, "C2": -0.12, "C3": -0.67, "C4": -0.03, "H5": 0.07, "C6": -0.66, "C7": 0.53, "F8": -0.64, "F9": -0.64}, "work_function_eV": {"clean": 4.6, "with_it": 5.17}, "d_band_centre_of_the_bonded_atoms_when_clean_eV": -3.3, "largest_move_of_a_slab_atom_Å": 0.71, "wavenumbers_cm-1": "58 68 131 160 170 181 224 252 303 319 351 421 462 531 577 692 747 839 875 913 950 1018 1094 1212 1432 1468 2997", "poses_and_their_eV_above_it_on_the_structures_mesh": [["C to 1 Al and 1 Cu (×2); C to 1 Al", -0.02], ["C to 1 Al and 1 Cu (×2); C to 1 Al (×2)", 0.0], ["C to 1 Al and 1 Cu (×2); C to 1 Al", 0.21], ["C to 1 Al (×2); C to 1 Al and 1 Cu", 0.36]], "structure_Å": "F1 0.00 0.00 2.63; C2 0.54 0.24 1.39; C3 1.77 -0.30 1.08; C4 2.77 -1.06 1.82; H5 3.31 -0.55 2.63; C6 3.16 -2.31 1.41; C7 4.40 -3.00 1.79; F8 4.13 -4.26 2.38; F9 5.14 -2.32 2.75; Cu(s) 0.52 -1.21 -0.37; Al(s) -0.53 1.25 0.00; Al(s) 2.66 0.47 -0.61; Al(s) 2.20 -3.03 -0.15; Al(s) 5.44 -3.28 -0.06"}, "run_times": ["a search for a fragment's poses with the learned potential PET-MAD (81 atoms): 897 s on 16 vCPUs (Intel Xeon).", "relaxations with a learned potential, and not DFT (81 atoms): 25 s on one shared H100.", "rev-vdW-DF2 relaxation of a slab, 6 runs (72 to 81 atoms): 53 to 799 s each on 16 vCPUs (AMD EPYC, Intel Xeon).", "rev-vdW-DF2 single point on a slab, with a search for lower electronic states, 4 runs (72 to 81 atoms): 18 to 493 s each on 16 vCPUs (AMD EPYC, Intel Xeon).", "r²SCAN+rVV10 single point on a slab, with a search for lower electronic states, 2 runs (72 to 81 atoms): 123 to 152 s each on 16 vCPUs (AMD EPYC, Intel Xeon).", "optB88-vdW single point on a slab, with a search for lower electronic states, 2 runs (72 to 81 atoms): 28 to 69 s each on 16 vCPUs (AMD EPYC, Intel Xeon).", "RPBE single point on a slab, with a search for lower electronic states, 2 runs (72 to 81 atoms): 21 to 69 s each on 16 vCPUs (AMD EPYC, Intel Xeon).", "rev-vdW-DF2 force constants of an adsorbate by finite differences in the DFT code, 2 runs (81 atoms): 513 to 737 s each on 16 vCPUs (AMD EPYC)."]}